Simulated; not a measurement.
{"material": "amorphous SiO₂/largely crystalline HfO₂ with an oxide layer of 75% In and 25% Ca", "family": "dipole layers between amorphous silica and largely crystalline hafnia", "design": {"dopant": "Ca", "codopant": "In", "share": 75}, "added_cations_1e14_per_cm2": {"Ca": 1.81, "In": 5.44}, "method": "Learned potentials made this structure. NEP89 quenched the two films, and PET-MAD relaxed them, and then, with every mass set to 25 u, melted the middle of the stack at 5000 K, held it at 3200 K for 4.5 ps, cooled it to 1400 K in 9 ps and then to 100 K, and relaxed it. r²SCAN at 500 eV (PAW, Γ point, dipole correction) then relaxed it for up to 12 steps, towards 0.12 eV/Å. Atoms tagged 0 stayed where the potentials put them, and those tagged 2 moved as one body. The undoped stacks' and crystalline oxides' values were calculated beforehand in the DFT code, with the same PAW files. A threshold shift is the vacuum step of a blank, which is the same stack with a layer of HfO₂, less this stack's.", "check_against_measurements": "This method missed its check: for six elements, differences between mean shifts were 0.32 V off, where 0.25 was allowed and predicting no change gives 0.44. That supports a large change's direction, and not its size. The other quantities are unchecked. No measured shift was compared for Ca. No measured shift was compared for In.", "limits": "There is no silicon channel, gate metal or fixed charge, and the layer was put at the interface by hand. The potentials have no explicit long-range electrostatics. PET-MAD's energies favour large dipoles more than r²SCAN's do, so it probably exaggerates differences between layers. The slab's free faces can set its gap. The melt's height is fixed by an assumed volume for each oxide, which the added thickness mostly repeats.", "note": "This is one small glass. Its step scatters from glass to glass by 0.6 to 1.2 V, depending on the layer, so only the mean of many is a prediction. A state's shares are as the DFT code divides it among the atoms, and another division would give other shares.", "zero_of_the_shifts": "The blank only adds HfO₂ to HfO₂, which should shift nothing, yet its vacuum step lies 0.26 ± 0.05 V from that of the stack with no layer, for an unknown cause. So the zero of these shifts is unsure by about that much, and those from the blank were mostly more negative than the measured ones.", "threshold_shift_of_all_cells_V": {"mean": -0.485, "standard_error": 0.079, "cells": 127, "mean_from_the_stack_with_no_layer": -0.219}, "r2SCAN": {"vacuum_step_hafnia_less_silica_eV": -2.234, "slab_gap_eV": 2.776, "highest_filled_state_shares": {"O": 0.94, "Si": 0.04, "Hf": 0.0, "In": 0.0, "Ca": 0.02}, "lowest_empty_state_shares": {"O": 0.55, "Si": 0.04, "Hf": 0.06, "In": 0.34, "Ca": 0.01}, "threshold_shift_V": 0.865, "largest_force_left_eV_per_angstrom": 0.087, "dopants": {"Ca": {"effective_coordination_number": 4.44, "oxygen_bond_angstrom": 2.294, "share_of_its_oxygens_on_Si": 0.89, "share_of_its_oxygens_on_Hf": 0.22}, "In": {"effective_coordination_number": 4.42, "oxygen_bond_angstrom": 2.096, "share_of_its_oxygens_on_Si": 0.44, "share_of_its_oxygens_on_Hf": 0.6}}, "Si_O_Si_bridges": 40, "oxygens_on_one_Si": 16, "O_O_bonds": 0}, "structure_from_the_learned_potentials": {"cell_angstrom": [10.5, 10.5, 29.0], "elements": "O O Si O O O O Si Si O O Si O O O Si O O Si Si Si O O Si O O O Si O O Si Si O O O O O Si Si O O O Si Si O O Si O O Si O O O O O O O O O Si O Si Si O O O O Si Si O O Si Hf O O O Hf Hf O O O Hf O Hf O Hf Hf O O Hf Hf O O O O Hf O O O O Hf Hf O Hf Hf O O O O O O O O O Hf Hf Hf Hf O O O O O Hf O O Hf O O O O Hf O O O Hf Hf O O O Hf O O O O O O O In O O In In In Ca Ca In O O O In O O", "tags": "1000101110101100011011011111001100111011010100010001010111100101000010001122121211112122222221222112121221121122111212221221111111121222112212211111111111111111111", "positions_angstrom": [[7.546, 2.555, 9.531], [0.514, 7.755, 8.11], [7.578, 5.099, 6.148], [5.448, 2.96, 7.502], [1.701, 9.077, 13.271], [6.96, 9.418, 5.931], [9.266, 7.122, 12.555], [9.898, 3.601, 13.072], [1.566, 10.458, 12.487], [1.35, 4.02, 5.564], [2.197, 1.131, 13.478], [0.034, 3.964, 6.548], [10.447, 0.179, 12.185], [6.519, 9.456, 16.358], [3.249, 5.728, 5.794], [6.077, 6.374, 8.402], [7.47, 6.648, 5.574], [9.969, 6.358, 9.976], [8.926, 0.771, 12.096], [3.808, 7.034, 6.558], [3.436, 3.026, 11.114], [4.617, 2.224, 11.897], [5.039, 7.69, 5.729], [4.962, 3.166, 15.544], [10.029, 4.664, 11.882], [8.098, 0.326, 10.766], [5.278, 1.963, 16.568], [5.571, 6.732, 11.428], [6.71, 7.757, 7.835], [0.316, 5.029, 7.74], [7.882, 1.047, 9.284], [2.65, 0.596, 9.702], [4.504, 6.445, 7.932], [2.979, 3.756, 7.635], [9.076, 2.359, 12.371], [2.203, 2.088, 10.521], [8.918, 4.231, 14.186], [4.164, 3.02, 8.459], [10.226, 6.264, 11.599], [0.812, 3.245, 13.81], [4.05, 3.232, 5.311], [2.009, 5.959, 9.504], [5.555, 2.891, 5.896], [1.964, 2.346, 14.579], [9.461, 0.794, 8.742], [3.743, 1.508, 8.868], [9.966, 0.881, 7.212], [2.444, 10.26, 11.1], [0.534, 10.145, 6.9], [2.902, 4.169, 6.044], [2.411, 9.718, 8.639], [6.167, 6.113, 9.971], [6.595, 4.036, 5.384], [2.778, 4.402, 11.673], [0.008, 2.388, 6.936], [5.512, 4.58, 16.241], [6.032, 5.517, 12.374], [3.928, 6.771, 11.25], [1.311, 6.566, 11.907], [0.559, 6.25, 8.75], [9.084, 4.483, 5.982], [5.602, 8.793, 15.185], [1.488, 8.949, 7.554], [4.398, 3.723, 9.889], [8.576, 0.774, 6.402], [6.12, 1.372, 5.721], [6.996, 5.216, 7.683], [7.029, 0.372, 6.657], [2.55, 5.928, 11.06], [2.605, 8.134, 6.668], [6.599, 0.377, 8.281], [6.583, 7.89, 6.21], [1.426, 1.804, 18.037], [2.479, 8.881, 20.039], [6.207, 5.417, 23.681], [1.288, 0.169, 21.875], [3.891, 3.761, 19.528], [2.399, 8.916, 22.157], [9.782, 7.729, 17.761], [9.064, 3.667, 21.676], [8.279, 1.905, 16.185], [1.285, 5.224, 18.024], [4.842, 8.574, 19.066], [9.274, 3.613, 19.558], [3.764, 1.919, 23.645], [1.155, 8.941, 18.198], [10.312, 0.165, 23.262], [3.818, 0.169, 21.681], [9.013, 1.918, 23.636], [2.402, 1.918, 22.166], [7.649, 5.416, 22.153], [9.012, 5.421, 23.632], [6.208, 8.912, 23.681], [2.866, 1.963, 19.872], [0.956, 1.917, 23.689], [5.063, 0.163, 23.266], [3.815, 3.666, 21.682], [7.829, 8.967, 20.042], [10.353, 8.941, 19.78], [6.534, 3.664, 21.874], [3.591, 7.136, 19.571], [5.062, 7.163, 23.259], [0.512, 5.552, 16.206], [5.062, 3.664, 23.267], [7.65, 1.915, 22.159], [2.489, 0.023, 17.942], [2.174, 7.08, 18.126], [1.285, 3.666, 21.876], [2.557, 5.314, 20.046], [10.492, 0.18, 17.734], [9.062, 7.165, 21.67], [6.535, 0.165, 21.872], [10.311, 5.516, 19.378], [4.861, 5.693, 18.954], [6.796, 1.882, 17.902], [10.31, 3.666, 23.264], [9.771, 7.145, 15.924], [2.399, 5.418, 22.159], [0.954, 5.419, 23.683], [9.066, 0.17, 21.674], [7.847, 5.335, 19.98], [3.813, 7.164, 21.675], [6.207, 1.913, 23.685], [6.584, 9.129, 18.361], [7.99, 1.949, 19.947], [0.084, 1.879, 19.701], [9.359, 0.223, 19.587], [2.615, 3.667, 17.939], [5.007, 9.957, 14.176], [4.272, 8.106, 15.832], [8.031, 0.104, 18.035], [10.31, 7.166, 23.256], [7.838, 0.187, 13.227], [1.281, 7.167, 21.864], [3.765, 8.914, 23.631], [7.649, 8.915, 22.151], [6.585, 5.232, 17.986], [6.489, 7.661, 14.446], [6.533, 7.166, 21.864], [0.956, 8.913, 23.681], [8.938, 7.164, 19.538], [9.014, 8.917, 23.627], [3.763, 5.419, 23.637], [0.038, 3.466, 17.822], [7.212, 7.165, 18.309], [1.342, 1.839, 15.973], [1.017, 8.465, 16.156], [5.72, 0.485, 18.897], [9.273, 3.824, 16.165], [5.961, 2.987, 14.251], [6.25, 8.157, 11.671], [3.852, 0.028, 19.533], [5.715, 1.159, 13.351], [2.619, 8.763, 14.97], [6.819, 5.34, 14.408], [6.581, 3.901, 10.842], [8.936, 10.498, 16.059], [3.407, 3.078, 14.928], [7.975, 3.704, 17.949], [9.05, 8.793, 14.949], [7.792, 8.484, 13.026], [8.226, 5.791, 16.294], [5.699, 3.358, 18.868]]}, "structure_after_r2SCAN": {"cell_angstrom": [10.5, 10.5, 29.0], "elements": "O O Si O O O O Si Si O O Si O O O Si O O Si Si Si O O Si O O O Si O O Si Si O O O O O Si Si O O O Si Si O O Si O O Si O O O O O O O O O Si O Si Si O O O O Si Si O O Si Hf O O O Hf Hf O O O Hf O Hf O Hf Hf O O Hf Hf O O O O Hf O O O O Hf Hf O Hf Hf O O O O O O O O O Hf Hf Hf Hf O O O O O Hf O O Hf O O O O Hf O O O Hf Hf O O O Hf O O O O O O O In O O In In In Ca Ca In O O O In O O", "tags": "1000101110101100011011011111001100111011010100010001010111100101000010001122121211112122222221222112121221121122111212221221111111121222112212211111111111111111111", "positions_angstrom": [[7.608, 2.581, 9.401], [0.514, 7.755, 8.11], [7.578, 5.099, 6.148], [5.448, 2.96, 7.502], [1.301, 8.978, 13.127], [6.96, 9.418, 5.931], [9.054, 7.144, 12.438], [9.345, 3.546, 13.046], [1.206, 10.404, 12.412], [1.35, 4.02, 5.564], [1.762, 1.034, 13.472], [0.034, 3.964, 6.548], [10.101, 0.209, 12.165], [5.864, 9.122, 16.296], [3.249, 5.728, 5.794], [6.077, 6.374, 8.402], [7.47, 6.648, 5.574], [9.902, 6.298, 9.929], [8.564, 0.702, 12.069], [3.808, 7.034, 6.558], [3.365, 2.968, 11.056], [4.382, 2.013, 11.852], [5.039, 7.69, 5.729], [4.192, 2.951, 15.566], [9.51, 4.63, 11.862], [7.862, 0.279, 10.683], [4.422, 1.682, 16.53], [5.378, 6.634, 11.391], [6.71, 7.757, 7.835], [0.316, 5.029, 7.74], [7.863, 1.047, 9.229], [2.572, 0.615, 9.675], [4.504, 6.445, 7.932], [2.979, 3.756, 7.635], [8.531, 2.318, 12.312], [2.105, 2.114, 10.395], [8.317, 4.122, 14.152], [4.164, 3.02, 8.459], [9.991, 6.189, 11.562], [0.225, 3.101, 13.76], [4.05, 3.232, 5.311], [1.954, 5.93, 9.545], [5.555, 2.891, 5.896], [1.322, 2.176, 14.554], [9.461, 0.794, 8.742], [3.743, 1.508, 8.868], [9.966, 0.881, 7.212], [2.103, 10.294, 11.043], [0.534, 10.145, 6.9], [2.902, 4.169, 6.044], [2.411, 9.718, 8.639], [6.089, 6.088, 9.96], [6.595, 4.036, 5.384], [2.683, 4.298, 11.69], [0.008, 2.388, 6.936], [4.67, 4.343, 16.329], [5.887, 5.406, 12.294], [3.743, 6.679, 11.308], [1.082, 6.308, 11.965], [0.559, 6.25, 8.75], [9.084, 4.483, 5.982], [4.994, 8.59, 14.997], [1.488, 8.949, 7.554], [4.403, 3.693, 9.914], [8.576, 0.774, 6.402], [6.12, 1.372, 5.721], [6.996, 5.216, 7.683], [7.029, 0.372, 6.657], [2.39, 5.809, 11.116], [2.605, 8.134, 6.668], [6.599, 0.377, 8.281], [6.583, 7.89, 6.21], [0.544, 1.441, 17.936], [1.552, 8.513, 19.996], [5.239, 5.03, 23.642], [0.32, -0.218, 21.836], [2.963, 3.379, 19.512], [1.431, 8.528, 22.118], [8.927, 7.36, 17.702], [8.097, 3.28, 21.637], [7.347, 1.537, 16.108], [0.389, 4.845, 18.003], [3.914, 8.179, 18.953], [8.362, 3.227, 19.521], [2.797, 1.532, 23.606], [0.262, 8.567, 18.136], [9.345, -0.222, 23.223], [2.85, -0.218, 21.642], [8.046, 1.531, 23.597], [1.434, 1.531, 22.127], [6.681, 5.029, 22.114], [8.044, 5.034, 23.593], [5.241, 8.524, 23.642], [1.929, 1.571, 19.82], [-0.012, 1.53, 23.65], [4.096, -0.224, 23.227], [2.848, 3.278, 21.643], [6.881, 8.587, 20.0], [9.425, 8.565, 19.731], [5.566, 3.277, 21.835], [2.677, 6.758, 19.544], [4.094, 6.776, 23.22], [-0.248, 5.23, 16.178], [4.095, 3.277, 23.228], [6.683, 1.528, 22.12], [1.597, -0.351, 17.866], [1.276, 6.702, 18.111], [0.317, 3.279, 21.837], [1.606, 4.934, 20.01], [9.599, -0.177, 17.664], [8.095, 6.778, 21.631], [5.567, -0.222, 21.833], [9.37, 5.127, 19.336], [3.952, 5.297, 19.024], [5.88, 1.513, 17.894], [9.342, 3.279, 23.226], [8.968, 6.724, 15.874], [1.431, 5.031, 22.12], [-0.013, 5.032, 23.644], [8.099, -0.217, 21.635], [6.91, 4.96, 19.957], [2.845, 6.777, 21.636], [5.24, 1.526, 23.646], [5.684, 8.752, 18.298], [7.058, 1.572, 19.934], [-0.842, 1.522, 19.644], [8.454, -0.137, 19.571], [1.72, 3.299, 17.914], [4.669, 9.845, 14.032], [3.611, 7.965, 15.594], [7.138, -0.234, 18.045], [9.342, 6.779, 23.218], [7.497, 0.07, 13.183], [0.314, 6.78, 21.826], [2.797, 8.527, 23.592], [6.681, 8.528, 22.112], [5.686, 4.863, 18.066], [5.892, 7.436, 14.308], [5.565, 6.778, 21.825], [-0.011, 8.526, 23.642], [8.047, 6.807, 19.484], [8.046, 8.53, 23.588], [2.796, 5.032, 23.598], [-0.872, 3.094, 17.742], [6.33, 6.797, 18.27], [0.621, 1.568, 15.885], [0.248, 8.084, 16.11], [4.786, 0.087, 18.825], [8.328, 3.428, 16.1], [5.277, 2.862, 14.345], [5.993, 8.093, 11.594], [2.925, -0.355, 19.491], [5.422, 1.064, 13.341], [1.822, 8.509, 14.95], [5.997, 5.143, 14.432], [6.836, 3.995, 10.734], [8.025, 10.124, 16.049], [2.664, 3.009, 14.973], [7.064, 3.316, 17.928], [8.383, 8.467, 14.927], [7.418, 8.306, 13.012], [7.43, 5.421, 16.284], [4.784, 2.966, 18.898]]}, "run_times": ["melt and quench of 2 cells with the learned potential PET-MAD, 64 runs (163 atoms): 2,152 to 5,158 s each on 4 vCPUs (AMD EPYC, Intel Xeon).", "r²SCAN relaxation, 127 runs (163 atoms): 127 to 1,056 s each on 16 vCPUs (AMD EPYC, Intel Xeon).", "HSE06 single point, 4 runs (163 atoms): 449 to 488 s each on 16 vCPUs (AMD EPYC)."]}